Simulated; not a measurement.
{"formula": "Sc2MnCuC", "space_group": "P4/mmm", "property": "altermagnetism and spin splitting", "method": {"name": "r²SCAN", "program": "dft", "known_error": "Its classing of a given order agreed with a second analysis for all 137 antiferromagnets in our tests, so it is as sure as the calculated order and structure."}, "notes": ["In the calculated order, spins are opposed in all of the Mn–Mn pairs at 3.84 Å and in none at 4.50 Å. The real crystal's pattern can be another.", "The remaining notes are on the crystal's structure and ground state.", "r²SCAN can give a metal moments that are too large, or that the real one lacks, and can choose the wrong order."], "values": {"is_altermagnet": false, "largest_spin_moment_within_a_sphere_μB": 2.82}, "structure": {"cell": {"a": 4.495, "c": 3.843}, "sites": [["Sc", "2e", 0, 0.5, 0.5], ["Mn", "1a", 0, 0, 0], ["Cu", "1c", 0.5, 0.5, 0], ["C", "1b", 0, 0, 0.5]], "relaxed_in": "r²SCAN", "starting_structure": "a calculated one from the Alexandria database"}, "ground_state": {"method": "r²SCAN", "program": "dft", "energy_above_hull_meV_per_atom": 36, "magnetic_order": "antiferromagnetic"}, "notes_on_the_results": {"notes": ["It isn't an altermagnet, since a translation takes one spin's atoms to the other's, which makes the two spins' bands the same at every k-point. None of the orders that were searched is one."]}}